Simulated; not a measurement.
{"title": "Diffusion of Si through NbB₂, by Nb vacancies", "series": ["Guests in NbB₂, on the Nb site", "Si in conducting borides, oxides and phosphides, on a metal's site"], "method": "Plane-wave PAW DFT in our DFT code, in a neutral periodic cell of the ideal crystal, of fixed size, at 0 K, with no zero-point energy or spin–orbit coupling. The learned potentials PET-MAD-S 1.6 and PET-OMat-S 1.0 proposed starting structures, and give none of the values. r²SCAN relaxed them with quicker settings: a 2×2×2 k-mesh, a smearing of 0.2 eV, coarser grids, larger cores for a host's late metals, and plane waves that fade out around 390 eV. r²SCAN's energies are single points at those structures, on a 6×6×5 mesh (interpolated from a coarser one) with that cutoff at 390 eV and a search for lower electronic and magnetic states, and are extrapolated from a smearing of 0.1 eV to none. PBEsol, RPBE and optB86b-vdW gave single points on the coarse mesh, with spin only where r²SCAN has moments and with those structures stretched to each one's own lattice, and take r²SCAN's correction for the mesh. HSE06 did likewise at r²SCAN's lattice, for r²SCAN's lowest form and highest saddle alone, though a hybrid on so coarse a mesh is unreliable in a conductor.", "search": "As the barrier was high, each potential led a search of its own. In the one that is kept, the potential found 36 forms and tried 265 paths between them. Over both, r²SCAN made 48 relaxations, screened the saddles that could matter by single points, and made 22 climbing-image elastic bands, from bent starts. No saddle's vibrations were calculated. The search allows one vacancy, within 5.6 Å of the guest, and at most one host atom on a wrong site, so it leaves out clusters of vacancies. This is diffusion through the perfect lattice, while in a real film grain boundaries are often much faster.", "definitions": "The migration barrier is the highest saddle of the lowest path found on which the guest can travel without end, over the defect's lowest form. The pair has to travel as a whole, so the vacancy must also get round the guest, or leave it and come back. A binding energy is positive where the two attract. The activation energies are the highest saddle over the lone guest on its site, with and without the cost of making the vacancy, and hold at low temperature while few guests are paired. But where a vacancy costs less than the binding energy, most guests on these sites are paired in equilibrium, so the one with equilibrium vacancies counts from the pair, and equals the migration barrier. Clusters aren't allowed for. A guest that prefers another sort of site has to pay that difference too. A removed host atom joins its own pure element (body-centred cubic Nb; α-rhombohedral B), so energies for different sites aren't for one equilibrium. A relaxation volume is by how much the defect would swell the crystal at a fixed shape (which the bulk modulus also assumes), and directions are on the conventional cell's three axes.", "known_errors": "Against measurements, the main method's activation energies with equilibrium vacancies, taken at a pure element's chemical potential or midway between the two and not at these records' narrower limits, were 51% off on average (2.25 eV, and at worst 101% too high, for Mo in MoSi₂) for 10 cases in TiC, ZrC, NbC, NiAl, MoSi₂, TiSi₂, CoSi₂ and TiN, and 9 were too high. That misses our mark for the values. The other functionals erred alike. The cell's size and the search's limits explain a part. The rest, which wasn't tested, is probably that real samples are off stoichiometry, and diffuse by clusters of defects or along boundaries. So diffusion in a real film may be many decades faster. The barrier wasn't checked apart from the other terms. In tests, a final mesh 1.6 times as dense moved 9 barriers by 0.01 eV on average (0.4% of their size, and 0.03 eV at most), and 21 vacancies' formation energies by 0.03 eV on average (1.4% of their size, and 0.13 eV at most). Cells of twice the size moved 14 barriers by 0.09 eV on average (3.0% of their size, and 0.39 eV at most), and 12 vacancies' formation energies by 0.07 eV on average (2.3% of their size, and 0.29 eV at most). VASP in our DFT code's place moved 7 barriers by 0.01 eV on average (0.3% of their size, and 0.02 eV at most), and 4 vacancies' formation energies by 0.01 eV on average (0.3% of their size, and 0.02 eV at most). The search can miss a lower path or form. Of 53 routes that a test searched again, twice as hard and with other potentials, 4 ended with a saddle or a resting form over 0.1 eV lower, and 2 with one that much higher, by up to 23% of the barrier. Binding energies are less sure in proportion. The denser mesh moved 7 of them by 0.03 eV on average (9% of their size, and 0.06 eV at most), and the larger cells moved 10 by 0.04 eV (10%, and 0.14 eV at most).", "doubts": ["Some of these results are doubtful; see the notes after them."], "host": {"name": "NbB₂", "structure": "AlB₂ type", "space_group": "P6/mmm (191)", "r²SCAN lattice constants, Å": [3.102, 3.102, 3.324], "r²SCAN bulk modulus, GPa": 297, "supercell": "192 sites, at least 12.41 Å from their images", "formation energy, eV per atom": {"r²SCAN": -0.75, "PBEsol": -0.79, "RPBE": -0.71, "optB86b-vdW": -0.74}, "r²SCAN mean Bader charges, e": {"Nb": 1.42, "B": -0.71}}, "values": {"migration barrier, eV": {"r²SCAN": 4.12, "PBEsol": 4.43, "RPBE": 4.04, "optB86b-vdW": 4.17, "HSE06": 4.27}, "vacancy's formation energy, eV": {"against pure Nb": {"r²SCAN": 1.35, "PBEsol": 1.87, "RPBE": 1.36, "optB86b-vdW": 1.57}}, "binding energy of the lowest pair, eV": {"r²SCAN": 0.73, "PBEsol": 0.5, "RPBE": 0.52, "optB86b-vdW": 0.57}, "activation energy at a fixed concentration of vacancies, eV": {"r²SCAN": 3.39, "PBEsol": 3.93, "RPBE": 3.52, "optB86b-vdW": 3.6}, "r²SCAN binding energy of a pair 5.37 Å apart, partly with the quicker settings, eV": 0.04, "the path's highest hop that moves the guest": {"note": "Only converged hops that the travel needs count here, and not any that merely lead to its start, so the printed path can have a higher one.", "in which": "the guest moves 1.7 Å", "its top over the lowest pair, eV": {"r²SCAN": 0.36, "PBEsol": 0.52, "RPBE": 0.46, "optB86b-vdW": 0.44}}, "directions": "That barrier is for travel within the (0 0 1) plane or any equivalent. A vacancy that goes further than 5.6 Å from the guest wasn't tried, and might open more directions at that barrier.", "migration barrier in all three dimensions (an upper bound), eV": {"r²SCAN": 6.76, "PBEsol": 7.17, "RPBE": 6.59, "optB86b-vdW": 6.83}, "agreement": "r²SCAN, PBEsol, RPBE and optB86b-vdW put the migration barrier from 4.04 to 4.43 eV, a spread of 9% of r²SCAN's value."}, "rates": {"about": "Each is log₁₀ of a rate in s⁻¹, as ν exp(−E/kT) with that functional's energy. ν is 4.6 THz, the frequency in a sine-shaped well of the limiting hop's r²SCAN height, length and mass. That leaves out the entropy and the number of equivalent hops, which can add two or more decades, and an error of 0.1 eV is 0.75 decades at 400 °C.", "one pair's passages over the highest saddle": {"100 °C": {"r²SCAN": -43.0, "PBEsol": -47.2, "RPBE": -41.9, "optB86b-vdW": -43.6}, "400 °C": {"r²SCAN": -18.2, "PBEsol": -20.5, "RPBE": -17.6, "optB86b-vdW": -18.5}, "800 °C": {"r²SCAN": -6.7, "PBEsol": -8.1, "RPBE": -6.3, "optB86b-vdW": -6.9}}}, "the lowest form, in r²SCAN": {"form": "The guest lies off the sites, 0.86 Å from the nearest. Empty or shared sites: Nb (0.9 Å from the guest), B (1.6 Å from the guest), Nb (3.8 Å from the guest). An atom of B (1.9 Å from the guest) lies off the sites, 1.79 Å from an atom of B.", "guest's nearest atoms' distances, Å": {"B": [1.94, 2.01, 2.05, 2.33]}, "guest's Bader charge, e": 1.59, "guest's Bader volume, Å³": 7.6, "guest's moment, μB": 0.0, "relaxation volume, Å³": -3.5, "atoms around the guest (x y z from it, Å)": "B -1.84 -0.41 -0.46; B 0.91 -1.32 1.21; B -0.68 1.48 1.24; B 0.89 0.53 -2.08; B -2.24 0.52 1.10; Nb 0.92 2.35 -0.44; Nb 2.50 -0.36 -0.44; B -0.64 -2.17 1.22; B 0.89 -1.25 -2.10; B -0.64 1.44 -2.13; B -2.22 -1.23 1.10; Nb -0.65 -0.36 2.86; B -2.20 0.51 -2.01; B -0.63 -2.14 -2.12; B 2.49 1.45 1.21; B -2.20 -1.23 -2.02; Nb 0.92 -3.07 -0.47; Nb -2.21 2.32 -0.46; B 2.47 -2.15 1.20"}, "the highest saddle, in r²SCAN": {"on a hop in which": "an atom of Nb moves 3.07 Å", "that atom's nearest atoms' distances, Å": {"B": [2.08, 2.08, 2.36, 2.36, 2.45, 2.45, 2.47, 2.47], "Si": [2.45]}, "guest's nearest atoms' distances, Å": {"B": [2.12, 2.13, 2.3, 2.31, 2.32, 2.32, 2.65, 2.65, 2.67, 2.67], "Nb": [2.45, 2.7, 2.71]}, "guest's Bader charge, e": 1.03, "guest's Bader volume, Å³": 9.2, "guest's moment, μB": 0.0, "relaxation volume, Å³": 1.3, "atoms around the guest (x y z from it, Å)": "B 1.10 -0.65 -1.70; B 1.10 -0.65 1.70; B 1.08 1.13 -1.69; B 1.08 1.13 1.69; B -0.46 -1.52 -1.69; B -0.46 -1.52 1.69; Nb -2.12 1.23 0.00; B -0.50 2.00 -1.67; B -0.50 2.00 1.67; B -2.00 -0.58 -1.67; B -2.00 -0.58 1.67; Nb 2.69 0.24 0.00; Nb 1.12 -2.47 0.00; Nb 1.04 2.90 0.00; B -1.99 1.13 -2.07; B -1.99 1.13 2.08; Nb -2.01 -2.37 0.00; Nb -0.42 0.23 -3.45; Nb -0.42 0.23 3.46"}, "path": {"about": "Energies here are r²SCAN's with the quicker settings, over form A, which is the lowest with the final ones. These hops can be repeated without end, and each round advances the guest by 1.55 Å along [1 1 0] on average.", "forms": {"A": {"energy, eV": 0.0, "form": "The guest lies off the sites, 0.86 Å from the nearest. Empty or shared sites: Nb (0.9 Å from the guest), B (1.6 Å from the guest), Nb (3.8 Å from the guest). An atom of B (1.9 Å from the guest) lies off the sites, 1.79 Å from an atom of B."}, "B": {"energy, eV": 0.85, "form": "The guest is on a site of Nb, 0.69 Å from its centre. Empty or shared sites: B (2.2 Å from the guest), Nb (3.7 Å from the guest). An atom of B (1.9 Å from the guest) lies off the sites, 1.79 Å from an atom of B."}, "C": {"energy, eV": 0.23, "form": "The guest lies off the sites, 0.7 Å from the nearest. Empty sites: Nb (0.7 Å from the guest), Nb (2.4 Å from the guest)."}}, "hops": [{"from": "A", "to": "B", "in which": "an atom of B moves 1.9 Å", "top, eV": 2.18}, {"from": "B", "to": "C", "in which": "an atom of B moves 2.66 Å and the guest moves 1.33 Å", "top, eV": 2.42}, {"from": "C", "to": "C", "in which": "an atom of Nb moves 3.07 Å", "top, eV": 4.1}, {"from": "C", "to": "C", "in which": "the guest moves 1.7 Å", "top, eV": 0.4}, {"from": "C", "to": "B", "in which": "an atom of B moves 2.66 Å and the guest moves 1.33 Å", "top, eV": 2.42}, {"from": "B", "to": "A", "in which": "an atom of B moves 1.9 Å", "top, eV": 2.18}]}, "notes_on_the_results": {"doubts": ["In r²SCAN this ideal crystal would gain by forming vacancies at any chemical potentials, so a real one probably differs from it, and nothing is given for an equilibrium.", "A host atom's hop limits the path, and atoms can take wrong sites well under its top. Cycles with two host atoms on wrong sites weren't tried, so the barrier is an upper bound.", "The host's atoms are arranged otherwise in the lowest pair than round the lone vacancy. The other methods take r²SCAN's choice for each, which may itself make their binding energies differ."]}, "run_times": ["r²SCAN relaxation of the perfect supercell, in our DFT code (192 atoms): 84 s on 16 vCPUs (AMD EPYC).", "r²SCAN single points at the full cutoff, on the fine mesh with a search for lower electronic states, and on the coarse mesh, in our DFT code, 3 runs (191 to 192 atoms): 621 to 821 s each on 16 vCPUs (AMD EPYC).", "single points in PBEsol, RPBE, optB86b-vdW, in our DFT code, 3 runs (191 to 192 atoms): 158 to 238 s each on 8 vCPUs (AMD EPYC).", "relaxations of a reference crystal or molecule in each functional, in our DFT code, 8 runs (1 to 36 atoms): 5 to 49 s each on 8 vCPUs (AMD EPYC).", "a search for forms and paths with the learned potential PET-OMat-S 1.0, which only proposes structures (191 atoms): 2,565 s on 8 vCPUs (AMD EPYC).", "a stretch of the search for the lowest path, which is many r²SCAN relaxations and elastic bands, in our DFT code, 2 runs (191 atoms): 1,656 to 3,063 s each on 16 vCPUs (AMD EPYC).", "a search for forms and paths with the learned potential PET-MAD-S 1.6, which only proposes structures (191 atoms): 9,576 s on 8 vCPUs (AMD EPYC).", "a stretch of the search for the lowest path, which is many r²SCAN relaxations and elastic bands, in our DFT code (191 atoms): 801 s on one H100.", "r²SCAN single points at the full cutoff, on the fine mesh with a search for lower electronic states, and on the coarse mesh, in our DFT code, 4 runs (191 atoms): 31 to 42 s each on one H100.", "single points in PBEsol, RPBE, optB86b-vdW, in our DFT code (191 atoms): 35 s on one H100.", "single points in HSE06, in our DFT code (191 atoms): 48 s on one H100.", "a search for single sites' forms with the learned potential PET-OMat-S 1.0, which only proposes structures, 2 runs (191 to 192 atoms): 106 to 722 s each on 4 vCPUs (AMD EPYC, Intel Xeon).", "r²SCAN relaxations of one site, in our DFT code, 2 runs (191 to 192 atoms): 99 to 441 s each on 8 vCPUs (AMD EPYC, Intel Xeon)."]}